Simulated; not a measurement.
{"series": "A free film of a compound in the phase polar orthorhombic (Pca2₁) with (010) faces, 6 layers of cations thick, in a 2×1 cell, at its crystal's own lattice, bare, doped with 1 × (1 La for the host's cation and 1 interstitial H) in the cell", "what_changes": "the compound", "about": "These values are gathered from the members' own records, and the series may have further members that aren't given here. A pair of members is compared in the methods that have both. The methods disagree on it if two put it in opposite orders, each by more than any stated margin, and it's otherwise too close to tell if one is within that margin. Signs are counted likewise. A percentage is null where the mean size is within the margin. Agreement between methods doesn't show that they're right.", "quantities": [{"quantity": "the segregation energy from the middle to the top layer, in eV for each atom of the first-named dopant", "methods_and_checks": ["Single points, in VASP unless another code is named, on r²SCAN+rVV10 structures that the learned potential PET-MAD searched, at 0 K with static nuclei. One-shot HSE06 is HSE06's energy and levels on r²SCAN+rVV10's orbitals, without self-consistency. Each member is in the lowest form that was found to keep its phase and its dopants' depth, and their sites in those needn't be alike. r²SCAN+rVV10's segregation energies, against 4 estimated from annealed surfaces (Y in ZrO2 and Al2O3, Ca in MgO and Mg in Al2O3): 143% off on average (our mark is 50%), and 3 are too large in size; 4 of 4 have the right sign. This missed our marks. Their trends across dopants, and the solution energies, are unchecked. A search with twice the effort, from another seed, found a lower form, by over 0.05 eV a cell, in 3 of 35 of the dopants' depths that keep their phase. The largest gain was 1.05 eV a cell, or 70% of their mean solution energy."], "members": [{"member": "HfO2", "note": "Its record lists doubts.", "r²SCAN+rVV10": -2.139, "r²SCAN": -2.087, "PBEsol": -1.754, "LDA": -1.804, "one-shot HSE06": -2.052}, {"member": "ZrO2", "note": "Its record lists doubts.", "r²SCAN+rVV10": -1.565, "r²SCAN": -1.549, "PBEsol": -1.274, "LDA": -1.3, "one-shot HSE06": -1.597}, {"member": "Hf0.5Zr0.5O2", "note": "Its record lists doubts.", "r²SCAN+rVV10": -1.799, "r²SCAN": -1.767, "PBEsol": -1.497, "LDA": -1.516, "one-shot HSE06": -1.783}], "agreement": {"margin": 0.03, "all methods": {"on_each_member's_sign": {"agree": 3, "disagree": 0}, "on_each_pair's_order": {"agree": 3, "disagree": 0}}, "r²SCAN against r²SCAN+rVV10": {"on_each_member's_sign": {"agree": 3, "disagree": 0}, "on_each_pair's_order": {"agree": 3, "disagree": 0}, "mean_difference": 0.0333, "mean_absolute_difference_as_percent_of_the_mean_size": 1.8, "mean_absolute_difference_in_changes_between_members_as_percent_of_their_mean_size": 6.3}, "PBEsol against r²SCAN+rVV10": {"on_each_member's_sign": {"agree": 3, "disagree": 0}, "on_each_pair's_order": {"agree": 3, "disagree": 0}, "mean_difference": 0.326, "mean_absolute_difference_as_percent_of_the_mean_size": 17.8, "mean_absolute_difference_in_changes_between_members_as_percent_of_their_mean_size": 16.4}, "LDA against r²SCAN+rVV10": {"on_each_member's_sign": {"agree": 3, "disagree": 0}, "on_each_pair's_order": {"agree": 3, "disagree": 0}, "mean_difference": 0.294, "mean_absolute_difference_as_percent_of_the_mean_size": 16.0, "mean_absolute_difference_in_changes_between_members_as_percent_of_their_mean_size": 12.2}, "one-shot HSE06 against r²SCAN+rVV10": {"on_each_member's_sign": {"agree": 3, "disagree": 0}, "on_each_pair's_order": {"agree": 3, "disagree": 0}, "mean_difference": 0.0237, "mean_absolute_difference_as_percent_of_the_mean_size": 2.5, "mean_absolute_difference_in_changes_between_members_as_percent_of_their_mean_size": 20.7}}}, {"quantity": "the segregation energy from the middle to the second layer, in eV for each atom of the first-named dopant", "methods_and_checks": ["Single points, in VASP unless another code is named, on r²SCAN+rVV10 structures that the learned potential PET-MAD searched, at 0 K with static nuclei. One-shot HSE06 is HSE06's energy and levels on r²SCAN+rVV10's orbitals, without self-consistency. Each member is in the lowest form that was found to keep its phase and its dopants' depth, and their sites in those needn't be alike. r²SCAN+rVV10's segregation energies, against 4 estimated from annealed surfaces (Y in ZrO2 and Al2O3, Ca in MgO and Mg in Al2O3): 143% off on average (our mark is 50%), and 3 are too large in size; 4 of 4 have the right sign. This missed our marks. Their trends across dopants, and the solution energies, are unchecked. A search with twice the effort, from another seed, found a lower form, by over 0.05 eV a cell, in 3 of 35 of the dopants' depths that keep their phase. The largest gain was 1.05 eV a cell, or 70% of their mean solution energy."], "members": [{"member": "HfO2", "note": "Its record lists doubts.", "r²SCAN+rVV10": -0.6, "r²SCAN": -0.62, "PBEsol": -0.553, "LDA": -0.585, "one-shot HSE06": -0.728}, {"member": "ZrO2", "note": "Its record lists doubts.", "r²SCAN+rVV10": -0.404, "r²SCAN": -0.438, "PBEsol": -0.419, "LDA": -0.409, "one-shot HSE06": -0.593}, {"member": "Hf0.5Zr0.5O2", "note": "Its record lists doubts.", "r²SCAN+rVV10": -0.452, "r²SCAN": -0.486, "PBEsol": -0.463, "LDA": -0.439, "one-shot HSE06": -0.613}], "agreement": {"margin": 0.03, "all methods": {"on_each_member's_sign": {"agree": 3, "disagree": 0}, "on_each_pair's_order": {"agree": 2, "disagree": 0, "too_close_to_tell": 1}}, "r²SCAN against r²SCAN+rVV10": {"on_each_member's_sign": {"agree": 3, "disagree": 0}, "on_each_pair's_order": {"agree": 3, "disagree": 0}, "mean_difference": -0.0293, "mean_absolute_difference_as_percent_of_the_mean_size": 6.0, "mean_absolute_difference_in_changes_between_members_as_percent_of_their_mean_size": 7.1}, "PBEsol against r²SCAN+rVV10": {"on_each_member's_sign": {"agree": 3, "disagree": 0}, "on_each_pair's_order": {"agree": 3, "disagree": 0}, "mean_difference": 0.007, "mean_absolute_difference_as_percent_of_the_mean_size": 5.0, "mean_absolute_difference_in_changes_between_members_as_percent_of_their_mean_size": 31.6}, "LDA against r²SCAN+rVV10": {"on_each_member's_sign": {"agree": 3, "disagree": 0}, "on_each_pair's_order": {"agree": 2, "disagree": 0, "too_close_to_tell": 1}, "mean_difference": 0.00767, "mean_absolute_difference_as_percent_of_the_mean_size": 2.3, "mean_absolute_difference_in_changes_between_members_as_percent_of_their_mean_size": 10.2}, "one-shot HSE06 against r²SCAN+rVV10": {"on_each_member's_sign": {"agree": 3, "disagree": 0}, "on_each_pair's_order": {"agree": 2, "disagree": 0, "too_close_to_tell": 1}, "mean_difference": -0.159, "mean_absolute_difference_as_percent_of_the_mean_size": 32.8, "mean_absolute_difference_in_changes_between_members_as_percent_of_their_mean_size": 31.1}}}, {"quantity": "the segregation energy from the second to the top layer, in eV for each atom of the first-named dopant", "methods_and_checks": ["Single points, in VASP unless another code is named, on r²SCAN+rVV10 structures that the learned potential PET-MAD searched, at 0 K with static nuclei. One-shot HSE06 is HSE06's energy and levels on r²SCAN+rVV10's orbitals, without self-consistency. Each member is in the lowest form that was found to keep its phase and its dopants' depth, and their sites in those needn't be alike. r²SCAN+rVV10's segregation energies, against 4 estimated from annealed surfaces (Y in ZrO2 and Al2O3, Ca in MgO and Mg in Al2O3): 143% off on average (our mark is 50%), and 3 are too large in size; 4 of 4 have the right sign. This missed our marks. Their trends across dopants, and the solution energies, are unchecked. A search with twice the effort, from another seed, found a lower form, by over 0.05 eV a cell, in 3 of 35 of the dopants' depths that keep their phase. The largest gain was 1.05 eV a cell, or 70% of their mean solution energy."], "members": [{"member": "HfO2", "note": "Its record lists doubts.", "r²SCAN+rVV10": -1.539, "r²SCAN": -1.467, "PBEsol": -1.201, "LDA": -1.219, "one-shot HSE06": -1.324}, {"member": "ZrO2", "note": "Its record lists doubts.", "r²SCAN+rVV10": -1.162, "r²SCAN": -1.111, "PBEsol": -0.855, "LDA": -0.892, "one-shot HSE06": -1.003}, {"member": "Hf0.5Zr0.5O2", "note": "Its record lists doubts.", "r²SCAN+rVV10": -1.347, "r²SCAN": -1.281, "PBEsol": -1.034, "LDA": -1.078, "one-shot HSE06": -1.17}], "agreement": {"margin": 0.03, "all methods": {"on_each_member's_sign": {"agree": 3, "disagree": 0}, "on_each_pair's_order": {"agree": 3, "disagree": 0}}, "r²SCAN against r²SCAN+rVV10": {"on_each_member's_sign": {"agree": 3, "disagree": 0}, "on_each_pair's_order": {"agree": 3, "disagree": 0}, "mean_difference": 0.063, "mean_absolute_difference_as_percent_of_the_mean_size": 4.7, "mean_absolute_difference_in_changes_between_members_as_percent_of_their_mean_size": 5.6}, "PBEsol against r²SCAN+rVV10": {"on_each_member's_sign": {"agree": 3, "disagree": 0}, "on_each_pair's_order": {"agree": 3, "disagree": 0}, "mean_difference": 0.319, "mean_absolute_difference_as_percent_of_the_mean_size": 23.7, "mean_absolute_difference_in_changes_between_members_as_percent_of_their_mean_size": 8.2}, "LDA against r²SCAN+rVV10": {"on_each_member's_sign": {"agree": 3, "disagree": 0}, "on_each_pair's_order": {"agree": 3, "disagree": 0}, "mean_difference": 0.286, "mean_absolute_difference_as_percent_of_the_mean_size": 21.2, "mean_absolute_difference_in_changes_between_members_as_percent_of_their_mean_size": 13.5}, "one-shot HSE06 against r²SCAN+rVV10": {"on_each_member's_sign": {"agree": 3, "disagree": 0}, "on_each_pair's_order": {"agree": 3, "disagree": 0}, "mean_difference": 0.184, "mean_absolute_difference_as_percent_of_the_mean_size": 13.6, "mean_absolute_difference_in_changes_between_members_as_percent_of_their_mean_size": 14.9}}}, {"quantity": "the solution energy in the middle, against the dopants' and the host's own compounds and free H2O at 0 K, in eV for each atom of the first-named dopant", "methods_and_checks": ["Single points, in VASP unless another code is named, on r²SCAN+rVV10 structures that the learned potential PET-MAD searched, at 0 K with static nuclei. One-shot HSE06 is HSE06's energy and levels on r²SCAN+rVV10's orbitals, without self-consistency. Each member is in the lowest form that was found to keep its phase and its dopants' depth, and their sites in those needn't be alike. r²SCAN+rVV10's segregation energies, against 4 estimated from annealed surfaces (Y in ZrO2 and Al2O3, Ca in MgO and Mg in Al2O3): 143% off on average (our mark is 50%), and 3 are too large in size; 4 of 4 have the right sign. This missed our marks. Their trends across dopants, and the solution energies, are unchecked. A search with twice the effort, from another seed, found a lower form, by over 0.05 eV a cell, in 3 of 35 of the dopants' depths that keep their phase. The largest gain was 1.05 eV a cell, or 70% of their mean solution energy."], "members": [{"member": "HfO2", "note": "Its record lists doubts.", "r²SCAN+rVV10": -0.378, "r²SCAN": -0.267, "PBEsol": -0.382, "LDA": -0.672, "one-shot HSE06": -0.109}, {"member": "ZrO2", "note": "Its record lists doubts.", "r²SCAN+rVV10": -0.62, "r²SCAN": -0.496, "PBEsol": -0.594, "LDA": -0.909, "one-shot HSE06": -0.333}, {"member": "Hf0.5Zr0.5O2", "note": "Its record lists doubts.", "r²SCAN+rVV10": -0.543, "r²SCAN": -0.415, "PBEsol": -0.51, "LDA": -0.848, "one-shot HSE06": -0.26}], "agreement": {"margin": 0.03, "all methods": {"on_each_member's_sign": {"agree": 3, "disagree": 0}, "on_each_pair's_order": {"agree": 3, "disagree": 0}}, "r²SCAN against r²SCAN+rVV10": {"on_each_member's_sign": {"agree": 3, "disagree": 0}, "on_each_pair's_order": {"agree": 3, "disagree": 0}, "mean_difference": 0.121, "mean_absolute_difference_as_percent_of_the_mean_size": 23.6, "mean_absolute_difference_in_changes_between_members_as_percent_of_their_mean_size": 7.0}, "PBEsol against r²SCAN+rVV10": {"on_each_member's_sign": {"agree": 3, "disagree": 0}, "on_each_pair's_order": {"agree": 3, "disagree": 0}, "mean_difference": 0.0183, "mean_absolute_difference_as_percent_of_the_mean_size": 4.1, "mean_absolute_difference_in_changes_between_members_as_percent_of_their_mean_size": 15.3}, "LDA against r²SCAN+rVV10": {"on_each_member's_sign": {"agree": 3, "disagree": 0}, "on_each_pair's_order": {"agree": 3, "disagree": 0}, "mean_difference": -0.296, "mean_absolute_difference_as_percent_of_the_mean_size": 57.6, "mean_absolute_difference_in_changes_between_members_as_percent_of_their_mean_size": 6.6}, "one-shot HSE06 against r²SCAN+rVV10": {"on_each_member's_sign": {"agree": 3, "disagree": 0}, "on_each_pair's_order": {"agree": 3, "disagree": 0}, "mean_difference": 0.28, "mean_absolute_difference_as_percent_of_the_mean_size": 54.4, "mean_absolute_difference_in_changes_between_members_as_percent_of_their_mean_size": 7.4}}}, {"quantity": "the solution energy in the top layer, against the dopants' and the host's own compounds and free H2O at 0 K, in eV for each atom of the first-named dopant", "methods_and_checks": ["Single points, in VASP unless another code is named, on r²SCAN+rVV10 structures that the learned potential PET-MAD searched, at 0 K with static nuclei. One-shot HSE06 is HSE06's energy and levels on r²SCAN+rVV10's orbitals, without self-consistency. Each member is in the lowest form that was found to keep its phase and its dopants' depth, and their sites in those needn't be alike. r²SCAN+rVV10's segregation energies, against 4 estimated from annealed surfaces (Y in ZrO2 and Al2O3, Ca in MgO and Mg in Al2O3): 143% off on average (our mark is 50%), and 3 are too large in size; 4 of 4 have the right sign. This missed our marks. Their trends across dopants, and the solution energies, are unchecked. A search with twice the effort, from another seed, found a lower form, by over 0.05 eV a cell, in 3 of 35 of the dopants' depths that keep their phase. The largest gain was 1.05 eV a cell, or 70% of their mean solution energy."], "members": [{"member": "HfO2", "note": "Its record lists doubts.", "r²SCAN+rVV10": -2.517, "r²SCAN": -2.354, "PBEsol": -2.136, "LDA": -2.475, "one-shot HSE06": -2.161}, {"member": "ZrO2", "note": "Its record lists doubts.", "r²SCAN+rVV10": -2.185, "r²SCAN": -2.045, "PBEsol": -1.868, "LDA": -2.209, "one-shot HSE06": -1.929}, {"member": "Hf0.5Zr0.5O2", "note": "Its record lists doubts.", "r²SCAN+rVV10": -2.341, "r²SCAN": -2.182, "PBEsol": -2.007, "LDA": -2.364, "one-shot HSE06": -2.043}], "agreement": {"margin": 0.03, "all methods": {"on_each_member's_sign": {"agree": 3, "disagree": 0}, "on_each_pair's_order": {"agree": 3, "disagree": 0}}, "r²SCAN against r²SCAN+rVV10": {"on_each_member's_sign": {"agree": 3, "disagree": 0}, "on_each_pair's_order": {"agree": 3, "disagree": 0}, "mean_difference": 0.154, "mean_absolute_difference_as_percent_of_the_mean_size": 6.6, "mean_absolute_difference_in_changes_between_members_as_percent_of_their_mean_size": 6.9}, "PBEsol against r²SCAN+rVV10": {"on_each_member's_sign": {"agree": 3, "disagree": 0}, "on_each_pair's_order": {"agree": 3, "disagree": 0}, "mean_difference": 0.344, "mean_absolute_difference_as_percent_of_the_mean_size": 14.7, "mean_absolute_difference_in_changes_between_members_as_percent_of_their_mean_size": 19.3}, "LDA against r²SCAN+rVV10": {"on_each_member's_sign": {"agree": 3, "disagree": 0}, "on_each_pair's_order": {"agree": 3, "disagree": 0}, "mean_difference": -0.00167, "mean_absolute_difference_as_percent_of_the_mean_size": 1.3, "mean_absolute_difference_in_changes_between_members_as_percent_of_their_mean_size": 19.9}, "one-shot HSE06 against r²SCAN+rVV10": {"on_each_member's_sign": {"agree": 3, "disagree": 0}, "on_each_pair's_order": {"agree": 3, "disagree": 0}, "mean_difference": 0.303, "mean_absolute_difference_as_percent_of_the_mean_size": 12.9, "mean_absolute_difference_in_changes_between_members_as_percent_of_their_mean_size": 30.1}}}, {"quantity": "the change in the top's vacuum level over the bottom's, with the dopants in the top layer, in eV", "methods_and_checks": ["Single points, in VASP unless another code is named, on r²SCAN+rVV10 structures that the learned potential PET-MAD searched, at 0 K with static nuclei. One-shot HSE06 is HSE06's energy and levels on r²SCAN+rVV10's orbitals, without self-consistency. Each member is in the lowest form that was found to keep its phase and its dopants' depth, and their sites in those needn't be alike. It hasn't been checked against measurements. A search with twice the effort, from another seed, found a lower form, by over 0.05 eV a cell, in 3 of 35 of the dopants' depths that keep their phase. The largest gain was 1.05 eV a cell, or 70% of their mean solution energy. A doped film often has several nearly tied forms, and which is lowest can change the vacuum's step by 1 eV, or as much as its whole size."], "members": [{"member": "HfO2", "note": "Its record lists doubts.", "r²SCAN+rVV10": -1.95, "r²SCAN": -1.95, "PBEsol": -1.85, "LDA": -1.88}, {"member": "ZrO2", "note": "Its record lists doubts.", "r²SCAN+rVV10": -1.68, "r²SCAN": -1.68, "PBEsol": -1.6, "LDA": -1.64}, {"member": "Hf0.5Zr0.5O2", "note": "Its record lists doubts.", "r²SCAN+rVV10": -1.77, "r²SCAN": -1.77, "PBEsol": -1.69, "LDA": -1.71}], "agreement": {"margin": 0.05, "all methods": {"on_each_member's_sign": {"agree": 3, "disagree": 0}, "on_each_pair's_order": {"agree": 3, "disagree": 0}}, "r²SCAN against r²SCAN+rVV10": {"on_each_member's_sign": {"agree": 3, "disagree": 0}, "on_each_pair's_order": {"agree": 3, "disagree": 0}, "mean_difference": 0.0, "mean_absolute_difference_as_percent_of_the_mean_size": 0.0, "mean_absolute_difference_in_changes_between_members_as_percent_of_their_mean_size": 0.0}, "PBEsol against r²SCAN+rVV10": {"on_each_member's_sign": {"agree": 3, "disagree": 0}, "on_each_pair's_order": {"agree": 3, "disagree": 0}, "mean_difference": 0.0867, "mean_absolute_difference_as_percent_of_the_mean_size": 4.8, "mean_absolute_difference_in_changes_between_members_as_percent_of_their_mean_size": 7.4}, "LDA against r²SCAN+rVV10": {"on_each_member's_sign": {"agree": 3, "disagree": 0}, "on_each_pair's_order": {"agree": 3, "disagree": 0}, "mean_difference": 0.0567, "mean_absolute_difference_as_percent_of_the_mean_size": 3.1, "mean_absolute_difference_in_changes_between_members_as_percent_of_their_mean_size": 11.1}}}]}